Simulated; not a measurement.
{"formula": "Cs2UCl6", "space_group": "P-3m1", "property": "Bader charges", "method": {"name": "r²SCAN+U (U = 1 eV on uranium), with Bader's analysis of the density", "program": "our DFT code", "known_error": "In our tests on over 100 crystals, our DFT code's and VASP's mean charges of an element differed by 0.01 e in the median, and by about 0.3 e at most, in perchlorates, where our DFT code's match a calculation with all the electrons."}, "notes": ["A Bader charge is not an oxidation state: in a salt it's usually smaller, and in an alloy it also counts how the atoms share the space.", "Our own script averages the atoms' charges, and gives any maximum of the density on a bond between two like atoms of a non-metal or metalloid to those atoms.", "The values leave out spin–orbit coupling.", "The remaining notes are on the crystal's structure and ground state.", "The ground state's moments on uranium are the spins alone, without the orbital moments that spin–orbit coupling brings. The real moments on uranium, and their order, may be quite different, or they may vanish.", "In our tests on UO₂, CeO₂ and CeF₃, the gap in r²SCAN+U was about 1 to 3 eV too narrow (against the measured gaps in Chen and Kaltsoyannis, J. Phys. Chem. C 126, 11426, 2022; Lukens et al., Chemical Science, 2023; and Itoh et al., Journal of Luminescence, 2009).", "With spin–orbit coupling a gap in r²SCAN+U is usually too narrow, so it needn't be nearer the real one than the gap without.", "r²SCAN+U can choose the wrong magnetic order, or give one to a crystal that really has none."], "caution": "The crystal's structure or ground state is in some doubt; see the notes after the results.", "values": {"mean_charges_e": {"Cs": 0.89, "U": 2.42, "Cl": -0.7}, "mean_basin_volumes_Å3": {"Cs": 38.9, "U": 18.8, "Cl": 34.0}}, "structure": {"cell": {"a": 7.533, "c": 6.126}, "sites": [["Cs", "2d", "1/3", "2/3", 0.2669], ["U", "1a", 0, 0, 0], ["Cl", "6i", 0.1673, 0.8327, 0.7597]], "relaxed_in": "r²SCAN+U (U = 1 eV on uranium)", "starting_structure": "a measured one from the Crystallography Open Database"}, "ground_state": {"method": "r²SCAN+U", "program": "our DFT code", "energy_above_hull_meV_per_atom": 0, "magnetic_order": "ferromagnetic", "kind_of_order_is_decided_in_this_method": false}, "notes_on_the_results": {"notes": ["The remaining notes are on the crystal's structure and ground state.", "The magnetic order is undecided, since the lowest states are too close to rank with confidence.", "The gap depends on the order: in r²SCAN+U and on the same k-points, another state, with opposed spins and no net moment, has a gap that is 0.09 eV wider."]}, "run_times": {"this_property": ["Our DFT code, r²SCAN+U single point with Bader charges (9 atoms, 6×6×6 k-mesh, spin-polarised): 54 s on 4 vCPUs (AMD EPYC)."]}}